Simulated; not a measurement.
{"formula": "AlOF", "space_group": "Pnma", "property": "infrared spectrum", "method": {"name": "r²SCAN, from the harmonic vibrations at Γ and the Born charges", "program": "dft", "known_error": "In our tests of r²SCAN on 200 measured infrared and Raman lines of 41 crystals, half of the frequencies were within 1.6% and nine in ten within 7%, soft ones worst, but no intensity was compared with a measurement."}, "notes": ["By symmetry, the optical modes are 15Ag + 12B1g + 15B2g + 12B3g, seen in Raman spectra alone; 14B1u + 11B2u + 14B3u, seen in infrared spectra alone; and 12Au, seen in neither.", "Only a few kinds of bond are examined in naming a mode's motion, so it may also stretch others.", "The lines are at their harmonic, transverse frequencies. Stability away from Γ wasn't calculated. Intensities are areas, averaged over directions and for a mole of the formula as it's written. A relative one has the largest as 100, and is null where symmetry forbids the line. Brackets give the direction of the field that is absorbed. Only the main shares of the kinetic energy are given.", "The remaining notes are on the crystal's structure and ground state.", "The gap in r²SCAN is typically 20 to 30% too narrow, by our tests."], "values": {"infrared_active_lines": 39, "strongest_line_cm-1": 796, "its_intensity_km_per_mol": 233, "total_intensity_km_per_mol": 1655, "highest_polar_longitudinal_frequency_cm-1": 944, "lines": [{"frequency_cm-1": 112, "symmetry": "Au", "relative_intensity": null, "raman_active": false, "kinetic_energy": "Al 47%, F 40%"}, {"frequency_cm-1": 120, "symmetry": "Ag", "relative_intensity": null, "raman_active": true, "kinetic_energy": "F 70%, Al 16%"}, {"frequency_cm-1": 136, "symmetry": "B3g", "relative_intensity": null, "raman_active": true, "kinetic_energy": "Al 48%, F 45%"}, {"frequency_cm-1": 151, "symmetry": "Au", "relative_intensity": null, "raman_active": false, "kinetic_energy": "F 55%, Al 25%, O 19%"}, {"frequency_cm-1": 152, "symmetry": "B1g", "relative_intensity": null, "raman_active": true, "kinetic_energy": "F 80%"}, {"frequency_cm-1": 155, "symmetry": "B2u (∥ b)", "relative_intensity": 5, "raman_active": false, "kinetic_energy": "F 45%, Al 35%, O 20%"}, {"frequency_cm-1": 160, "symmetry": "B1u (∥ c)", "relative_intensity": 1, "raman_active": false, "kinetic_energy": "F 83%"}, {"frequency_cm-1": 176, "symmetry": "Au", "relative_intensity": null, "raman_active": false, "kinetic_energy": "F 67%, O 19%"}, {"frequency_cm-1": 176, "symmetry": "B2u (∥ b)", "relative_intensity": 6, "raman_active": false, "kinetic_energy": "F 71%, Al 24%", "motion": "stretches Al–F"}, {"frequency_cm-1": 176, "symmetry": "B1g", "relative_intensity": null, "raman_active": true, "kinetic_energy": "F 56%, Al 40%", "motion": "stretches Al–F"}, {"frequency_cm-1": 178, "symmetry": "B3u (∥ a)", "relative_intensity": 0, "raman_active": false, "kinetic_energy": "F 38%, Al 36%, O 26%"}, {"frequency_cm-1": 211, "symmetry": "B2g", "relative_intensity": null, "raman_active": true, "kinetic_energy": "F 74%, O 17%"}, {"frequency_cm-1": 218, "symmetry": "Ag", "relative_intensity": null, "raman_active": true, "kinetic_energy": "F 70%, Al 20%"}, {"frequency_cm-1": 218, "symmetry": "B3g", "relative_intensity": null, "raman_active": true, "kinetic_energy": "O 51%, F 26%, Al 24%"}, {"frequency_cm-1": 223, "symmetry": "Ag", "relative_intensity": null, "raman_active": true, "kinetic_energy": "F 43%, Al 38%, O 19%"}, {"frequency_cm-1": 227, "symmetry": "B2g", "relative_intensity": null, "raman_active": true, "kinetic_energy": "F 57%, O 23%, Al 19%"}, {"frequency_cm-1": 229, "symmetry": "B3g", "relative_intensity": null, "raman_active": true, "kinetic_energy": "F 96%", "motion": "stretches Al–F"}, {"frequency_cm-1": 231, "symmetry": "B1g", "relative_intensity": null, "raman_active": true, "kinetic_energy": "O 56%, F 27%, Al 18%"}, {"frequency_cm-1": 243, "symmetry": "B2g", "relative_intensity": null, "raman_active": true, "kinetic_energy": "F 48%, Al 27%, O 25%"}, {"frequency_cm-1": 244, "symmetry": "Au", "relative_intensity": null, "raman_active": false, "kinetic_energy": "F 66%, Al 25%"}, {"frequency_cm-1": 249, "symmetry": "B1u (∥ c)", "relative_intensity": 0, "raman_active": false, "kinetic_energy": "F 60%, Al 24%, O 16%"}, {"frequency_cm-1": 251, "symmetry": "B3u (∥ a)", "relative_intensity": 2, "raman_active": false, "kinetic_energy": "F 80%"}, {"frequency_cm-1": 256, "symmetry": "B1u (∥ c)", "relative_intensity": 2, "raman_active": false, "kinetic_energy": "F 63%, Al 24%"}, {"frequency_cm-1": 260, "symmetry": "B3u (∥ a)", "relative_intensity": 2, "raman_active": false, "kinetic_energy": "F 58%, O 24%, Al 18%"}, {"frequency_cm-1": 272, "symmetry": "Ag", "relative_intensity": null, "raman_active": true, "kinetic_energy": "F 48%, Al 36%, O 16%"}, {"frequency_cm-1": 274, "symmetry": "B2u (∥ b)", "relative_intensity": 25, "raman_active": false, "kinetic_energy": "O 39%, Al 37%, F 24%"}, {"frequency_cm-1": 274, "symmetry": "B3g", "relative_intensity": null, "raman_active": true, "kinetic_energy": "F 61%, Al 20%, O 19%"}, {"frequency_cm-1": 281, "symmetry": "Ag", "relative_intensity": null, "raman_active": true, "kinetic_energy": "F 71%"}, {"frequency_cm-1": 282, "symmetry": "B2g", "relative_intensity": null, "raman_active": true, "kinetic_energy": "F 76%, Al 19%"}, {"frequency_cm-1": 282, "symmetry": "B3u (∥ a)", "relative_intensity": 13, "raman_active": false, "kinetic_energy": "F 62%, Al 30%"}, {"frequency_cm-1": 283, "symmetry": "B1g", "relative_intensity": null, "raman_active": true, "kinetic_energy": "F 68%, Al 24%"}, {"frequency_cm-1": 287, "symmetry": "Au", "relative_intensity": null, "raman_active": false, "kinetic_energy": "Al 51%, O 46%"}, {"frequency_cm-1": 287, "symmetry": "B1u (∥ c)", "relative_intensity": 1, "raman_active": false, "kinetic_energy": "F 46%, Al 30%, O 24%"}, {"frequency_cm-1": 297, "symmetry": "B1g", "relative_intensity": null, "raman_active": true, "kinetic_energy": "F 51%, Al 40%"}, {"frequency_cm-1": 305, "symmetry": "B2g", "relative_intensity": null, "raman_active": true, "kinetic_energy": "Al 51%, O 26%, F 23%"}, {"frequency_cm-1": 319, "symmetry": "B1u (∥ c)", "relative_intensity": 5, "raman_active": false, "kinetic_energy": "Al 45%, F 37%, O 19%"}, {"frequency_cm-1": 323, "symmetry": "B2u (∥ b)", "relative_intensity": 6, "raman_active": false, "kinetic_energy": "O 42%, F 40%, Al 18%"}, {"frequency_cm-1": 334, "symmetry": "Au", "relative_intensity": null, "raman_active": false, "kinetic_energy": "F 59%, Al 30%"}, {"frequency_cm-1": 336, "symmetry": "B2u (∥ b)", "relative_intensity": 2, "raman_active": false, "kinetic_energy": "F 69%, Al 23%"}, {"frequency_cm-1": 346, "symmetry": "B3g", "relative_intensity": null, "raman_active": true, "kinetic_energy": "F 50%, Al 43%"}, {"frequency_cm-1": 347, "symmetry": "B2g", "relative_intensity": null, "raman_active": true, "kinetic_energy": "Al 50%, F 29%, O 21%"}, {"frequency_cm-1": 356, "symmetry": "Ag", "relative_intensity": null, "raman_active": true, "kinetic_energy": "Al 56%, F 22%, O 22%"}, {"frequency_cm-1": 360, "symmetry": "B1u (∥ c)", "relative_intensity": 13, "raman_active": false, "kinetic_energy": "O 47%, Al 35%, F 19%"}, {"frequency_cm-1": 364, "symmetry": "B3u (∥ a)", "relative_intensity": 10, "raman_active": false, "kinetic_energy": "O 58%, F 26%, Al 15%"}, {"frequency_cm-1": 367, "symmetry": "B1g", "relative_intensity": null, "raman_active": true, "kinetic_energy": "Al 48%, O 27%, F 25%"}, {"frequency_cm-1": 374, "symmetry": "B3g", "relative_intensity": null, "raman_active": true, "kinetic_energy": "Al 61%, O 26%"}, {"frequency_cm-1": 378, "symmetry": "B3u (∥ a)", "relative_intensity": 12, "raman_active": false, "kinetic_energy": "O 66%, F 23%"}, {"frequency_cm-1": 385, "symmetry": "Ag", "relative_intensity": null, "raman_active": true, "kinetic_energy": "O 64%, F 22%"}, {"frequency_cm-1": 390, "symmetry": "B2g", "relative_intensity": null, "raman_active": true, "kinetic_energy": "O 54%, Al 26%, F 21%"}, {"frequency_cm-1": 407, "symmetry": "Ag", "relative_intensity": null, "raman_active": true, "kinetic_energy": "O 61%, Al 22%, F 17%"}, {"frequency_cm-1": 416, "symmetry": "B1u (∥ c)", "relative_intensity": 63, "raman_active": false, "kinetic_energy": "O 54%, Al 36%"}, {"frequency_cm-1": 421, "symmetry": "Au", "relative_intensity": null, "raman_active": false, "kinetic_energy": "O 46%, Al 32%, F 22%"}, {"frequency_cm-1": 434, "symmetry": "B3g", "relative_intensity": null, "raman_active": true, "kinetic_energy": "O 45%, Al 43%"}, {"frequency_cm-1": 445, "symmetry": "B3u (∥ a)", "relative_intensity": 16, "raman_active": false, "kinetic_energy": "Al 62%, O 20%, F 18%"}, {"frequency_cm-1": 448, "symmetry": "B2u (∥ b)", "relative_intensity": 23, "raman_active": false, "kinetic_energy": "Al 53%, F 34%"}, {"frequency_cm-1": 452, "symmetry": "B2g", "relative_intensity": null, "raman_active": true, "kinetic_energy": "O 42%, Al 29%, F 29%"}, {"frequency_cm-1": 459, "symmetry": "B1g", "relative_intensity": null, "raman_active": true, "kinetic_energy": "Al 54%, O 41%"}, {"frequency_cm-1": 461, "symmetry": "B1u (∥ c)", "relative_intensity": 20, "raman_active": false, "kinetic_energy": "O 52%, Al 28%, F 20%"}, {"frequency_cm-1": 469, "symmetry": "Ag", "relative_intensity": null, "raman_active": true, "kinetic_energy": "Al 65%, O 26%"}, {"frequency_cm-1": 486, "symmetry": "B2g", "relative_intensity": null, "raman_active": true, "kinetic_energy": "Al 57%, O 22%, F 21%", "motion": "stretches Al–F"}, {"frequency_cm-1": 492, "symmetry": "B3g", "relative_intensity": null, "raman_active": true, "kinetic_energy": "O 43%, Al 30%, F 26%"}, {"frequency_cm-1": 503, "symmetry": "B3u (∥ a)", "relative_intensity": 0, "raman_active": false, "kinetic_energy": "F 46%, Al 43%"}, {"frequency_cm-1": 507, "symmetry": "Au", "relative_intensity": null, "raman_active": false, "kinetic_energy": "Al 55%, O 34%"}, {"frequency_cm-1": 510, "symmetry": "B3u (∥ a)", "relative_intensity": 6, "raman_active": false, "kinetic_energy": "Al 54%, O 23%, F 22%"}, {"frequency_cm-1": 521, "symmetry": "B1g", "relative_intensity": null, "raman_active": true, "kinetic_energy": "O 45%, F 33%, Al 23%", "motion": "stretches Al–F"}, {"frequency_cm-1": 529, "symmetry": "B2u (∥ b)", "relative_intensity": 5, "raman_active": false, "kinetic_energy": "Al 38%, O 33%, F 29%", "motion": "stretches Al–F"}, {"frequency_cm-1": 533, "symmetry": "B2g", "relative_intensity": null, "raman_active": true, "kinetic_energy": "Al 57%, F 30%", "motion": "stretches Al–F"}, {"frequency_cm-1": 539, "symmetry": "B1g", "relative_intensity": null, "raman_active": true, "kinetic_energy": "Al 56%, F 37%", "motion": "stretches Al–F"}, {"frequency_cm-1": 541, "symmetry": "B1u (∥ c)", "relative_intensity": 28, "raman_active": false, "kinetic_energy": "Al 45%, F 38%, O 17%", "motion": "stretches Al–F"}, {"frequency_cm-1": 542, "symmetry": "Ag", "relative_intensity": null, "raman_active": true, "kinetic_energy": "F 55%, Al 25%, O 20%", "motion": "stretches Al–F"}, {"frequency_cm-1": 553, "symmetry": "Au", "relative_intensity": null, "raman_active": false, "kinetic_energy": "F 75%, Al 23%", "motion": "stretches Al–F"}, {"frequency_cm-1": 564, "symmetry": "Ag", "relative_intensity": null, "raman_active": true, "kinetic_energy": "Al 54%, F 43%", "motion": "stretches Al–F"}, {"frequency_cm-1": 567, "symmetry": "B2g", "relative_intensity": null, "raman_active": true, "kinetic_energy": "O 67%, F 17%, Al 16%", "motion": "stretches Al–O"}, {"frequency_cm-1": 567, "symmetry": "B1u (∥ c)", "relative_intensity": 30, "raman_active": false, "kinetic_energy": "F 70%, Al 26%", "motion": "stretches Al–F"}, {"frequency_cm-1": 570, "symmetry": "B3g", "relative_intensity": null, "raman_active": true, "kinetic_energy": "Al 48%, F 30%, O 22%"}, {"frequency_cm-1": 571, "symmetry": "B2u (∥ b)", "relative_intensity": 9, "raman_active": false, "kinetic_energy": "Al 70%, O 17%", "motion": "stretches Al–O and Al–F"}, {"frequency_cm-1": 585, "symmetry": "B3u (∥ a)", "relative_intensity": 68, "raman_active": false, "kinetic_energy": "Al 49%, F 39%", "motion": "stretches Al–F"}, {"frequency_cm-1": 590, "symmetry": "B1u (∥ c)", "relative_intensity": 0, "raman_active": false, "kinetic_energy": "Al 73%, F 21%", "motion": "stretches Al–F"}, {"frequency_cm-1": 602, "symmetry": "Ag", "relative_intensity": null, "raman_active": true, "kinetic_energy": "O 47%, Al 30%, F 23%", "motion": "stretches Al–O and Al–F"}, {"frequency_cm-1": 604, "symmetry": "B3u (∥ a)", "relative_intensity": 18, "raman_active": false, "kinetic_energy": "Al 46%, F 30%, O 24%", "motion": "stretches Al–F"}, {"frequency_cm-1": 605, "symmetry": "B1g", "relative_intensity": null, "raman_active": true, "kinetic_energy": "O 56%, Al 26%, F 18%", "motion": "stretches Al–O"}, {"frequency_cm-1": 635, "symmetry": "Au", "relative_intensity": null, "raman_active": false, "kinetic_energy": "O 61%, Al 37%", "motion": "stretches Al–O"}, {"frequency_cm-1": 644, "symmetry": "Ag", "relative_intensity": null, "raman_active": true, "kinetic_energy": "Al 84%", "motion": "stretches Al–O"}, {"frequency_cm-1": 645, "symmetry": "B2u (∥ b)", "relative_intensity": 42, "raman_active": false, "kinetic_energy": "O 64%, F 20%, Al 16%", "motion": "stretches Al–O"}, {"frequency_cm-1": 650, "symmetry": "B2g", "relative_intensity": null, "raman_active": true, "kinetic_energy": "Al 50%, F 43%", "motion": "stretches Al–F"}, {"frequency_cm-1": 657, "symmetry": "B3g", "relative_intensity": null, "raman_active": true, "kinetic_energy": "O 62%, Al 22%, F 16%", "motion": "stretches Al–O"}, {"frequency_cm-1": 669, "symmetry": "B2g", "relative_intensity": null, "raman_active": true, "kinetic_energy": "Al 42%, O 32%, F 26%", "motion": "stretches Al–F and Al–O"}, {"frequency_cm-1": 674, "symmetry": "B2u (∥ b)", "relative_intensity": 21, "raman_active": false, "kinetic_energy": "O 64%, F 25%", "motion": "stretches Al–O"}, {"frequency_cm-1": 690, "symmetry": "B3u (∥ a)", "relative_intensity": 47, "raman_active": false, "kinetic_energy": "O 54%, Al 27%, F 19%", "motion": "stretches Al–O"}, {"frequency_cm-1": 707, "symmetry": "B3g", "relative_intensity": null, "raman_active": true, "kinetic_energy": "O 39%, Al 37%, F 23%", "motion": "stretches Al–O"}, {"frequency_cm-1": 722, "symmetry": "Au", "relative_intensity": null, "raman_active": false, "kinetic_energy": "O 69%, Al 31%", "motion": "stretches Al–O"}, {"frequency_cm-1": 734, "symmetry": "B1g", "relative_intensity": null, "raman_active": true, "kinetic_energy": "O 67%, Al 32%", "motion": "stretches Al–O"}, {"frequency_cm-1": 754, "symmetry": "B1u (∥ c)", "relative_intensity": 14, "raman_active": false, "kinetic_energy": "O 66%, Al 33%", "motion": "stretches Al–O"}, {"frequency_cm-1": 784, "symmetry": "Ag", "relative_intensity": null, "raman_active": true, "kinetic_energy": "O 83%", "motion": "stretches Al–O"}, {"frequency_cm-1": 791, "symmetry": "B3u (∥ a)", "relative_intensity": 47, "raman_active": false, "kinetic_energy": "O 76%, Al 19%", "motion": "stretches Al–O"}, {"frequency_cm-1": 796, "symmetry": "B2u (∥ b)", "relative_intensity": 100, "raman_active": false, "kinetic_energy": "O 68%, Al 32%", "motion": "stretches Al–O"}, {"frequency_cm-1": 799, "symmetry": "Au", "relative_intensity": null, "raman_active": false, "kinetic_energy": "O 70%, Al 30%", "motion": "stretches Al–O"}, {"frequency_cm-1": 825, "symmetry": "B1u (∥ c)", "relative_intensity": 11, "raman_active": false, "kinetic_energy": "O 83%, Al 16%", "motion": "stretches Al–O"}, {"frequency_cm-1": 846, "symmetry": "B1u (∥ c)", "relative_intensity": 34, "raman_active": false, "kinetic_energy": "O 58%, Al 40%", "motion": "stretches Al–O"}, {"frequency_cm-1": 873, "symmetry": "B3u (∥ a)", "relative_intensity": 4, "raman_active": false, "kinetic_energy": "O 66%, Al 31%", "motion": "stretches Al–O"}, {"frequency_cm-1": 880, "symmetry": "B2g", "relative_intensity": null, "raman_active": true, "kinetic_energy": "O 66%, Al 30%", "motion": "stretches Al–O"}, {"frequency_cm-1": 900, "symmetry": "Ag", "relative_intensity": null, "raman_active": true, "kinetic_energy": "O 88%", "motion": "stretches Al–O"}, {"frequency_cm-1": 912, "symmetry": "B2g", "relative_intensity": null, "raman_active": true, "kinetic_energy": "O 80%, Al 18%", "motion": "stretches Al–O"}, {"frequency_cm-1": 925, "symmetry": "B3g", "relative_intensity": null, "raman_active": true, "kinetic_energy": "O 76%, Al 22%", "motion": "stretches Al–O"}, {"frequency_cm-1": 943, "symmetry": "B1g", "relative_intensity": null, "raman_active": true, "kinetic_energy": "O 74%, Al 26%", "motion": "stretches Al–O"}]}, "structure": {"cell": {"a": 8.994, "b": 8.518, "c": 4.834}, "sites": [["Al", "4c", 0.0735, 0.25, 0.1205], ["Al", "8d", 0.1329, 0.573, 0.4397], ["O", "4c", 0.2644, 0.25, 0.0423], ["O", "8d", 0.0155, 0.0849, 0.3013], ["F", "4c", 0.4781, 0.25, 0.7034], ["F", "8d", 0.2472, 0.5588, 0.1272]], "relaxed_in": "r²SCAN", "starting_structure": "a calculated one from the Materials Project"}, "ground_state": {"method": "r²SCAN", "program": "dft", "energy_above_hull_meV_per_atom": 35, "magnetic_order": "none"}, "notes_on_the_results": {"notes": ["The Born charges, as means over directions and each element's atoms, are 2.84 for Al, −1.70 for O and −1.14 for F. A line's dipole needn't follow from the mean Born charges, since their principal values run from −2.10 to −1.19 for O and from −1.76 to −0.73 for F."]}, "run_times": {"this_property": ["r²SCAN DFPT Γ-point phonons, permittivity and Born charges with their ground state (36 atoms, 24 k-points, further k-points of its own for the field's response): 50 s on 16 vCPUs (Intel Xeon)."]}}